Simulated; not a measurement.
{"formula": "Na3Tl3MnBr8", "space_group": "R-3m", "property": "magnetic ground state among collinear orders", "method": {"name": "r²SCAN+U+rVV10 (U = 1.7 eV on Mn)", "program": "dft", "known_error": "On oxides and halides with a U in our tests, it told rightly whether a magnet has a net moment or is an antiferromagnet in 158 of 184, missed measured ordered moments by 0.3 μB on average, and gave an order to 10 of 11 that really have none. Its competing phases and elements may have used any of our builds. Put on one zero, their energies agreed within 0.13 meV per atom in nine of ten, but about one magnetic run in fifty ended in another state."}, "notes": ["The moments are spins alone, and a site's is that within a sphere whose radius is about 0.4 of its atom's shortest bond.", "The values with spin–orbit coupling rest on a further run, with no atom moved and the spins started along c. All the others leave it out.", "In our tests on five chlorides and bromides, the gap in r²SCAN with a U was up to 1.5 eV too narrow.", "With spin–orbit coupling a gap in r²SCAN+U+rVV10 is usually too narrow, so it needn't be nearer the real one than the gap without."], "caution": "Some of these results are doubtful; see the notes after them.", "values": {"magnetic_order": "antiferromagnetic", "kind_of_order_is_decided_in_this_method": false, "net_moment_μB_per_formula_unit": 0.0, "site_moments_μB": {"Mn": [4.59, -4.59]}, "with_spin_orbit": {"sizes_of_spin_moments_μB": {"Mn": 4.59}}, "without_it_on_the_same_k_points": {"sizes_of_spin_moments_μB": {"Mn": 4.59}}, "list_of_orders": [{"order": "the ground state's order (spins opposed in 2/3 of the Mn–Mn pairs at 8.43 Å and 2/3 at 9.09 Å)", "energy_meV_per_magnetic_atom": -0.4}, {"order": "spins opposed in 2/3 of the Mn–Mn pairs at 8.43 Å and 1/3 at 9.09 Å", "energy_meV_per_magnetic_atom": -0.4}, {"order": "spins opposed in none of the Mn–Mn pairs at 8.43 Å and all at 9.09 Å", "energy_meV_per_magnetic_atom": -0.2}, {"order": "parallel spins", "energy_meV_per_magnetic_atom": 0}]}, "structure": {"cell": {"a": 8.428, "c": 23.034}, "sites": [["Na", "9d", 0.5, 0, 0.5], ["Tl", "9e", 0.5, 0, 0], ["Mn", "3b", 0, 0, 0.5], ["Br", "6c", 0, 0, 0.2378], ["Br", "18h", 0.1547, 0.8453, 0.5668]], "relaxed_in": "r²SCAN+U+rVV10 (U = 1.7 eV on Mn)", "starting_structure": "a calculated one from the Alexandria database"}, "ground_state": {"method": "r²SCAN+U+rVV10", "program": "dft", "energy_above_hull_meV_per_atom": 39}, "notes_on_the_results": {"notes": ["By their coarse meshes of k-points, the list's energies can be several meV off.", "The magnetic order is undecided, since the lowest states are too close to rank with confidence. One of them has a net moment of 5.0 μB per formula unit, and the values are for another. Spins are opposed in 2/3 of the Mn–Mn pairs at 8.43 Å and in 2/3 at 9.09 Å. The spins form alternating (012) layers, 6.2 Å apart. With its spins parallel, the net moment is 5.00 μB per formula unit, which counts the spin outside the spheres too. The spins lie 8.4 Å or more apart and hardly couple, so they would be paramagnetic at all but the lowest temperatures.", "This is the lowest state found from four collinear starts. The list's distances and energies, per Mn, are from rougher runs with fewer k-points, on the structure relaxed from parallel spins. With the full k-points, and relaxed only where that promised a gain, this state lies 0.4 meV per Mn below parallel spins. Relaxing this order promised next to no gain, so its structure is the one to which the parallel start relaxed.", "The ground state's band edges weren't searched for again with spin–orbit coupling, so its gap with that may be too wide."]}}